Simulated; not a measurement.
{"film": "amorphous In–Zn oxide (In:Zn = 5:1)", "defect": "an oxygen vacancy", "method": "Plane-wave PAW DFT in VASP 6.6.1, with the potentials In_d, Ga_d_GW, Zn, O and H, at 450 eV, in a periodic amorphous cell of about 72 metal atoms, made self-consistent at the one k-point (¼, ¼, ¼). Each run begins with a rough one in PBEsol, which in a charged cell gives a BRMIX warning, as it starts from neutral atoms. Every run is a single point at a structure that r²SCAN relaxed in our DFT code, in a cell that a learned potential had quenched. A defect's structure is a minimum from a search about one site. It needn't be the lowest there, nor its charge the stable one. The cell has one defect for about 100 O, and a uniform background cancels any charge. Its O are matched to the perfect film's by the least movement, which also names any vacant site, and a distance from the defect is from the nearest of that site and its H. The O K edge is the absorption of X-rays by one O's 1s electron, in the dipole approximation, as the mean of three polarisations. The cell is made self-consistent, without spin, with a whole 1s electron or half of one taken from that O and from the cell, in the meta-GGA r²SCAN or LAK. With that density held, the empty levels are found at four special k-points. A line's energy is its level, plus the cost in total energy of the whole hole in the same functional, plus one constant for each method, which puts crystalline ZnO's highest peak at 537.6 eV, the median of seven published spectra, which span 1.1 eV. Lines are Gaussians, 1 eV wide at half height, and there are no vibrations or excitations of a second electron. Everything is for 528 to 548 eV. The edge is where the cross-section first reaches 0.25 Mb, the mean energy is weighted by it, and a peak is a maximum that stands out by 3% of the highest. An initial-state shift is the depth of r²SCAN's 1s level with no hole, less the mean in the perfect cell. For that, the levels of the half of the atoms that lie furthest from the defect are aligned with the perfect cell's. The O is the hydroxyl's, or at a vacancy the one within 4 Å whose level the vacancy changes most, up or down. It's compared with the O at the same site of the perfect film. A film's spectrum would be the mean over all its O. The initial-state shifts aren't corrected for the charged defect's periodic images or background. In, Ga and Zn count as bonded to O within 2.65, 2.35 and 2.5 Å, and to H within 2.45, 2.2 and 2.25, and H to O within 1.3.", "film's_making": "The film is modelled by 7 cubic, periodic and stoichiometric cells of 174 atoms, with no surface and no hydrogen of their own. A learned potential cooled each from a melt, at 30 K/ps from 1,900 to 700 K, at no pressure. Most compositions were cooled more slowly, but those like this one then tend to crystallise. 1 more of this film's cells was dropped for beginning to crystallise. r²SCAN relaxed the cells to zero pressure, though a cube keeps a shear stress of about 1 GPa, and aged them: it put a vacancy (neutral, and +2) or a proton at each O, or a hydride beside each metal atom, relaxed, undid that and relaxed again, and kept any form that was over 0.04 eV lower with no O–O or metal–metal bond. A wider search can still find lower ones. A sputtered or ALD film isn't made so, and its structure may differ.", "known_errors": "At three sites in r²SCAN with a whole hole, a 3×3×3 mesh in place of the four k-points changed the cross-section by 1% on average, and moved the edge and peaks by at most 0.1 eV, though a faint peak can come or go. No larger cell was tried, and no second code has repeated a spectrum.", "lab_check": "Six measured peaks of crystalline β-Ga₂O₃, In₂O₃ and Mg(OH)₂ were compared with our nearest ones. On the scale that we had fixed beforehand, from the highest peaks of ZnO and MgO, r²SCAN's with a whole hole were 1.0 eV off on average, or 30% of the peaks' spacing, which misses our bar of 15%. That matched different peaks of MgO, so after seeing the spectra we set the scale here on ZnO alone. On it the miss is 0.5 eV (15%) with a whole hole in either functional, which is no fresh test. Half a hole does as well on the oxides, but gives no separate first peak in the hydroxide. The heights weren't checked, and we found no measured spectrum of a film like these or of a defect.", "series": "O K edges: oxygen vacancies in amorphous In–Zn oxide (In:Zn = 5:1)", "cell": {"name": "cell 4, site 123", "atoms_with_no_defect": "In60 Zn12 O102", "side_Å": 13.25, "film's_density_g/cm³": 6.63}, "charge": "+2", "metals_about_the_vacant_site_in_the_perfect_film": "In3Zn", "atoms_within_4_Å_of_the_defect_or_described_below,_by_their_numbers_in_this_cell,_xyz_in_Å": "the vacant site: 0.00 0.00 0.00; Zn 61: 0.26 1.07 0.74; O 137: 0.52 -1.01 -1.08; O 97: -1.33 0.10 1.09; In 37: -1.50 -1.46 -0.84; O 162: 2.19 0.52 0.52; In 16: 1.66 -1.65 0.60; In 19: -0.26 2.13 -1.88; O 75: 0.69 2.87 -0.13; O 104: 0.92 -1.10 2.67; Zn 62: -2.91 1.17 0.54; O 74: 0.72 1.93 2.51; O 171: 1.58 1.26 -2.60; O 119: -2.22 2.38 -0.96; In 22: -1.14 -0.44 3.16; O 99: -1.23 0.67 -3.09; O 169: -3.26 -0.36 -0.95; In 53: 1.17 -0.82 -3.14; O 98: -1.83 -2.98 0.46; In 55: 3.35 0.36 -1.29; In 10: 2.48 2.66 1.19; O 138: 3.36 -1.81 -0.82; O 140: -1.67 -2.24 -2.82", "about_this_form": ["The film doesn't go back once this defect is undone, so its changes include a lasting rearrangement."], "O": "atom 119", "is": "the most changed O within 4 Å", "neighbours_(and_how_many_O_each_metal_has)": "Zn at 2.05 Å (5 O), In at 2.14 Å (5 O), In at 2.17 Å (6 O), In at 2.17 Å (5 O)", "from_the_defect_Å": 3.39, "in_the_perfect_film": "In at 2.11 Å (6 O), Zn at 2.14 Å (5 O), In at 2.15 Å (5 O), In at 2.20 Å (6 O)", "moved_from_there_Å": 0.34, "initial-state_shift_in_r²SCAN_eV": 0.39, "of_which_the_change_from_the_perfect_film_eV": 0.64, "absorption_in_the_perfect_film": {"cross-section_in_Mb_at_every_0.5_eV_from_528_eV": {"r²SCAN, whole hole": "0.00 0.00 0.00 0.00 0.01 0.03 0.09 0.17 0.32 0.59 0.89 1.05 0.98 0.81 0.67 0.59 0.57 0.63 0.71 0.78 0.76 0.70 0.71 0.72 0.69 0.62 0.56 0.49 0.43 0.39 0.34 0.30 0.29 0.30 0.30 0.27 0.26 0.28 0.30 0.32 0.34", "r²SCAN, half a hole": "0.00 0.00 0.00 0.01 0.04 0.08 0.13 0.21 0.36 0.58 0.86 1.11 1.04 0.83 0.74 0.68 0.67 0.74 0.84 0.90 0.85 0.84 0.90 0.92 0.86 0.84 0.75 0.63 0.56 0.50 0.42 0.36 0.37 0.38 0.34 0.32 0.31 0.32 0.34 0.36 0.37", "LAK, whole hole": "0.00 0.00 0.00 0.00 0.01 0.04 0.09 0.17 0.32 0.59 0.85 1.02 0.95 0.79 0.67 0.59 0.55 0.60 0.68 0.74 0.73 0.67 0.68 0.70 0.66 0.58 0.54 0.48 0.42 0.38 0.34 0.30 0.28 0.29 0.28 0.25 0.26 0.28 0.30 0.32 0.33"}, "peaks_in_eV_(and_Mb)": {"r²SCAN, whole hole": "533.6 (1.05), 537.7 (0.79)", "r²SCAN, half a hole": "533.6 (1.12), 537.4 (0.90), 539.3 (0.92)", "LAK, whole hole": "533.6 (1.03), 537.7 (0.75), 539.4 (0.70)"}, "edge_eV": {"r²SCAN, whole hole": 531.82, "r²SCAN, half a hole": 531.66, "LAK, whole hole": 531.81}, "mean_energy_eV": {"r²SCAN, whole hole": 538.29, "r²SCAN, half a hole": 538.47, "LAK, whole hole": 538.29}}, "absorption_with_the_defect": {"cross-section_in_Mb_at_every_0.5_eV_from_528_eV": {"r²SCAN, whole hole": "0.00 0.00 0.00 0.00 0.00 0.02 0.08 0.22 0.48 0.67 0.76 0.77 0.66 0.69 0.85 0.96 0.94 0.89 0.86 0.74 0.64 0.61 0.59 0.57 0.60 0.60 0.52 0.43 0.37 0.33 0.28 0.25 0.26 0.27 0.26 0.28 0.31 0.34 0.35 0.36 0.41", "r²SCAN, half a hole": "0.00 0.00 0.00 0.00 0.02 0.06 0.14 0.30 0.50 0.68 0.76 0.70 0.69 0.80 0.92 0.97 0.93 1.01 1.06 0.96 0.89 0.82 0.76 0.76 0.81 0.77 0.65 0.55 0.49 0.41 0.34 0.32 0.32 0.31 0.32 0.35 0.36 0.35 0.37 0.41 0.47", "LAK, whole hole": "0.00 0.00 0.00 0.00 0.00 0.02 0.08 0.24 0.50 0.66 0.74 0.75 0.64 0.67 0.88 0.99 0.92 0.84 0.80 0.69 0.60 0.57 0.56 0.55 0.57 0.58 0.51 0.42 0.37 0.33 0.29 0.25 0.26 0.27 0.26 0.28 0.31 0.34 0.34 0.35 0.39"}, "peaks_in_eV_(and_Mb)": {"r²SCAN, whole hole": "533.3 (0.79), 535.6 (0.97), 540.3 (0.61)", "r²SCAN, half a hole": "533.0 (0.76), 535.4 (0.97), 536.9 (1.06), 540.1 (0.81)", "LAK, whole hole": "533.3 (0.76), 535.5 (0.99), 540.3 (0.58)"}, "edge_eV": {"r²SCAN, whole hole": 531.56, "r²SCAN, half a hole": 531.36, "LAK, whole hole": 531.52}, "mean_energy_eV": {"r²SCAN, whole hole": 538.23, "r²SCAN, half a hole": 538.39, "LAK, whole hole": 538.21}}, "change_from_the_perfect_film_eV": {"edge": {"r²SCAN, whole hole": -0.25, "r²SCAN, half a hole": -0.3, "LAK, whole hole": -0.29}, "mean energy": {"r²SCAN, whole hole": -0.06, "r²SCAN, half a hole": -0.08, "LAK, whole hole": -0.07}}, "run_times": ["r²SCAN ground state, with core levels and field gradients, in VASP, 2 runs (173 to 174 atoms): 573 to 752 s each on 16 vCPUs (AMD EPYC, Intel Xeon).", "r²SCAN single point with a core hole, and its absorption at that density, in VASP, 2 runs (173 to 174 atoms): 1,519 to 2,158 s each on 16 vCPUs (AMD EPYC).", "r²SCAN single point with half a core hole, and its absorption at that density, in VASP, 2 runs (173 to 174 atoms): 1,520 to 2,063 s each on 16 vCPUs (AMD EPYC).", "LAK single point with a core hole, and its absorption at that density, in VASP, 2 runs (173 to 174 atoms): 1,533 to 2,129 s each on 16 vCPUs (AMD EPYC, Intel Xeon).", "LAK ground state, with core levels and field gradients, in VASP, 2 runs (173 to 174 atoms): 756 to 859 s each on 16 vCPUs (AMD EPYC, Intel Xeon)."]}